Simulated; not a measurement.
{"series": "Capture at the (+2/+1) level of S_O in α-quartz SiO₂, alone and with a neighbouring defect", "what_changes": "the neighbour", "about": "These values are gathered from the members' own records, and the series may have further members that aren't given here. A pair of members is compared in the methods that have both. The methods disagree on it if two put it in opposite orders, each by more than any stated margin, and it's otherwise too close to tell if one is within that margin. Signs are counted likewise. A percentage is null where the mean size is within the margin. Agreement between methods doesn't show that they're right.", "quantities": [{"quantity": "the level above the valence band, in eV", "methods_and_checks": ["DFT, in supercells of 120 to 224 sites, with the screened hybrid HSE06, r²SCAN with 1/ε∞ of exact exchange (DD-r²SCAN), the middle-range hybrid HISS and plain r²SCAN. Each has its own band edges and its own curves, along the line between the two charges' minima. A small v is a vacancy. HSE06's levels passed their lab check, missing 55 measured ones, mostly in Si, Ge and GaN, by 0.13 eV on average (10% of the gap), while HISS's and r²SCAN's failed it. HSE06's differences within a host missed by 0.14 eV, nearly their own mean size, its only three in oxides were about 0.4 eV too shallow, and no gate oxide or silicon nitride was checked."], "members": [{"member": "S_O", "note": "Its own record has further notes. In S_O(+2), S has left its site. It's outside the gap in r²SCAN. The search for starts, in HSE06 or r²SCAN, met a state well under its own lowest S_O(+2), at this charge or another, in which the host had rearranged further or another defect had formed. That state wasn't taken as a start."}, {"member": "S_O–v_Si", "note": "+1 is never the stable charge. Its own record has further notes. In S_O–v_Si(+2), S has left its site. In S_O–v_Si(+1), S has left its site.", "HSE06": 4.99, "DD-r²SCAN": 6.79, "HISS": 5.82, "r²SCAN": 3.95}, {"member": "Mg_Si–S_O", "note": "+1 is never the stable charge. Its own record has further notes. In Mg_Si–S_O(+2), Mg has left its site. In Mg_Si–S_O(+2), S has left its site. In Mg_Si–S_O(+1), Mg has left its site.", "HSE06": 2.57, "DD-r²SCAN": 4.15, "HISS": 3.25, "r²SCAN": 1.53}, {"member": "P_Si–S_O", "note": "Its own record has further notes. It's outside the gap in r²SCAN.", "DD-r²SCAN": 1.65, "r²SCAN": -0.61}, {"member": "S_O–S_O", "note": "Its own record has further notes.", "HSE06": 1.6, "DD-r²SCAN": 3.16, "HISS": 2.27, "r²SCAN": 0.65}, {"member": "S_O–K_i", "note": "Its own record has further notes. It's outside the gap in r²SCAN. The search for starts, in HSE06 or r²SCAN, met a state well under its own lowest S_O–K_i(+2), at this charge or another, in which the host had rearranged further or another defect had formed. That state wasn't taken as a start.", "HSE06": 0.57, "DD-r²SCAN": 2.19, "HISS": 1.19}, {"member": "Hf_Si–S_O", "note": "Its own record has further notes. In Hf_Si–S_O(+2), Hf has left its site. In Hf_Si–S_O(+2), S has left its site. In Hf_Si–S_O(+1), Hf has left its site. The search for starts, in HSE06 or r²SCAN, met a state well under its own lowest Hf_Si–S_O(+2), at this charge or another, in which the host had rearranged further or another defect had formed. That state wasn't taken as a start.", "HSE06": 1.1, "DD-r²SCAN": 2.52, "HISS": 1.71, "r²SCAN": 0.1}]}, {"quantity": "the mean of the two charges' relaxation energies, in eV", "methods_and_checks": ["DFT, in supercells of 120 to 224 sites, with the screened hybrid HSE06, r²SCAN with 1/ε∞ of exact exchange (DD-r²SCAN), the middle-range hybrid HISS and plain r²SCAN. Each has its own band edges and its own curves, along the line between the two charges' minima. A small v is a vacancy. These missed their lab check: 20 in HSE06, mostly in GaN, were too large by 0.17 eV on average (53% of their mean), as an offset and not a factor, though changes within a host were good to 28%."], "members": [{"member": "S_O", "note": "Its own record has further notes. In S_O(+2), S has left its site. HSE06's rests on an extended curve. In r²SCAN the relaxation energy of S_O(+2) is from a calculated point that the curves leave out, where the carrier has partly spread."}, {"member": "S_O–v_Si", "note": "+1 is never the stable charge. Its own record has further notes. In S_O–v_Si(+2), S has left its site. In S_O–v_Si(+1), S has left its site. HSE06's, HISS's and r²SCAN's rest on an extended curve.", "HSE06": 2.69, "DD-r²SCAN": 2.85, "HISS": 2.85, "r²SCAN": 2.54}, {"member": "Mg_Si–S_O", "note": "+1 is never the stable charge. Its own record has further notes. In Mg_Si–S_O(+2), Mg has left its site. In Mg_Si–S_O(+2), S has left its site. In Mg_Si–S_O(+1), Mg has left its site.", "HSE06": 3.02, "DD-r²SCAN": 3.46, "r²SCAN": 2.74}, {"member": "P_Si–S_O", "note": "Its own record has further notes. r²SCAN's rests on an extended curve.", "HSE06": 1.04, "DD-r²SCAN": 1.19, "HISS": 1.16}, {"member": "S_O–S_O", "note": "Its own record has further notes.", "HSE06": 2.01, "DD-r²SCAN": 2.25, "HISS": 2.22, "r²SCAN": 1.82}, {"member": "S_O–K_i", "note": "Its own record has further notes. In r²SCAN the relaxation energy of S_O–K_i(+2) is from a calculated point that the curves leave out, where the carrier has partly spread.", "HSE06": 1.24, "DD-r²SCAN": 1.3, "HISS": 1.3}, {"member": "Hf_Si–S_O", "note": "Its own record has further notes. In Hf_Si–S_O(+2), Hf has left its site. In Hf_Si–S_O(+2), S has left its site. In Hf_Si–S_O(+1), Hf has left its site. r²SCAN's rests on an extended curve.", "HSE06": 3.09, "DD-r²SCAN": 3.54, "HISS": 3.44, "r²SCAN": 2.69}]}, {"quantity": "the classical barrier to capturing an electron, in eV, where the level is in the gap and the curves give one under 2.5", "methods_and_checks": ["DFT, in supercells of 120 to 224 sites, with the screened hybrid HSE06, r²SCAN with 1/ε∞ of exact exchange (DD-r²SCAN), the middle-range hybrid HISS and plain r²SCAN. Each has its own band edges and its own curves, along the line between the two charges' minima. A small v is a vacancy. These missed their lab check: half of 16 in HSE06 were 0.12 to 2.3 eV where the measured activation energy is under 0.09, so a high one doesn't show that the real capture is slow."], "members": [{"member": "S_O", "note": "Its own record has further notes. In S_O(+2), S has left its site. HSE06's is over 2.5."}, {"member": "S_O–v_Si", "note": "+1 is never the stable charge. Its own record has further notes. In S_O–v_Si(+2), S has left its site. In S_O–v_Si(+1), S has left its site. HSE06's, DD-r²SCAN's, HISS's and r²SCAN's rest on an extended curve.", "HSE06": 0.02, "HISS": 0.05, "r²SCAN": 0.02}, {"member": "Mg_Si–S_O", "note": "+1 is never the stable charge. Its own record has further notes. In Mg_Si–S_O(+2), Mg has left its site. In Mg_Si–S_O(+2), S has left its site. In Mg_Si–S_O(+1), Mg has left its site. HSE06's is not found, as the level stops moving."}, {"member": "P_Si–S_O", "note": "Its own record has further notes. HSE06's is over 2.5."}, {"member": "S_O–S_O", "note": "Its own record has further notes. HSE06's is over 2.5."}, {"member": "S_O–K_i", "note": "Its own record has further notes. HSE06's is over 2.5."}, {"member": "Hf_Si–S_O", "note": "Its own record has further notes. In Hf_Si–S_O(+2), Hf has left its site. In Hf_Si–S_O(+2), S has left its site. In Hf_Si–S_O(+1), Hf has left its site. HSE06's and HISS's rest on an extended curve."}]}, {"quantity": "the classical barrier to capturing a hole, in eV, where the level is in the gap and the curves give one under 2.5", "methods_and_checks": ["DFT, in supercells of 120 to 224 sites, with the screened hybrid HSE06, r²SCAN with 1/ε∞ of exact exchange (DD-r²SCAN), the middle-range hybrid HISS and plain r²SCAN. Each has its own band edges and its own curves, along the line between the two charges' minima. A small v is a vacancy. These missed their lab check: half of 16 in HSE06 were 0.12 to 2.3 eV where the measured activation energy is under 0.09, so a high one doesn't show that the real capture is slow."], "members": [{"member": "S_O", "note": "Its own record has further notes. In S_O(+2), S has left its site."}, {"member": "S_O–v_Si", "note": "+1 is never the stable charge. Its own record has further notes. In S_O–v_Si(+2), S has left its site. In S_O–v_Si(+1), S has left its site."}, {"member": "Mg_Si–S_O", "note": "+1 is never the stable charge. Its own record has further notes. In Mg_Si–S_O(+2), Mg has left its site. In Mg_Si–S_O(+2), S has left its site. In Mg_Si–S_O(+1), Mg has left its site.", "HSE06": 0.02, "HISS": 0.0}, {"member": "P_Si–S_O", "note": "Its own record has further notes.", "DD-r²SCAN": 0.06, "HISS": 0.05}, {"member": "S_O–S_O", "note": "Its own record has further notes.", "HSE06": 0.01, "HISS": 0.01}, {"member": "S_O–K_i", "note": "Its own record has further notes.", "HSE06": 0.09, "HISS": 0.0}, {"member": "Hf_Si–S_O", "note": "Its own record has further notes. In Hf_Si–S_O(+2), Hf has left its site. In Hf_Si–S_O(+2), S has left its site. In Hf_Si–S_O(+1), Hf has left its site.", "DD-r²SCAN": 0.03}]}]}